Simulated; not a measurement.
{"formula": "CoO", "space_group": "Fm-3m", "property": "the electronic and static permittivities, Born charges and optical vibrations at Γ", "method": {"name": "the dielectric response, starting from the crystal as relaxed in r²SCAN0", "program": "our DFT code", "run_in": "PBEsol+U", "as_run": ["Perturbation theory here doesn't take r²SCAN0 with spin, so the crystal was relaxed again in PBEsol+U, with a U of 3.32 eV on Co. Its cell is then the same size, and its gap on the k-mesh is 2.19 eV."], "in_general": "Perturbation theory gives the electronic permittivity and Born charges, without dispersion corrections. Where it can't take the ground state's functional, the crystal is relaxed in another. Harmonic vibrations give the ions' part. Against measurements, r²SCAN's electronic permittivity was typically 5% off (HSE06's 2%), at worst 31% high or 66% low, and the top frequency 3%. Across 120 crystals, r²SCAN's static permittivity was typically 4% off below 20, and 21% above. Our DFT code gives the electrons' response and force constants. A repeat uses VASP. Our own scripts take slopes where VASP gives only forces or Berry phases, impose symmetry and sum rules, find the modes, and apply Gonze and Lee's formulas.", "caveats": ["In our tests on other crystals, without a U, PBEsol's electronic permittivity was typically 10% above measurement, and more at narrow gaps."]}, "notes": ["Our DFT code calculated the response to a field and the vibrations at Γ by perturbation theory in PBEsol+U, for the relaxed crystal, in its magnetic order and averaged over that order's domains."], "values": {"electronic_permittivity": 6.57, "static_permittivity": 15.5, "refractive_index": 2.563, "birefringence": 0, "lowest_optical_vibration_at_Γ_in_cm⁻¹": 345, "highest_vibration_at_Γ_without_the_longitudinal_shift_in_cm⁻¹": 345, "highest_vibration_at_Γ_with_the_longitudinal_shift_in_cm⁻¹": 530}, "structure": {"cell": {"a": 4.235}, "sites": [["Co", "4a", 0, 0, 0], ["O", "4b", 0.5, 0.5, 0.5]], "relaxed_in": "r²SCAN0", "starting_structure": "a measured one from the Crystallography Open Database"}, "notes_on_the_results": {"notes": ["Perturbation theory here doesn't take r²SCAN0 with spin, so the crystal was relaxed again in PBEsol+U, with a U of 3.32 eV on Co. Its cell is then the same size, and its gap on the k-mesh is 2.19 eV. In our tests on other crystals, without a U, PBEsol's electronic permittivity was typically 10% above measurement, and more at narrow gaps.", "Electronic permittivity ε∞, with the ions held: 6.57. Well below the gap and above the vibrations, the mean gives a refractive index of 2.563.", "Born charges in e, as means over directions: Co +2.27, O −2.27.", "Static permittivity, with the ions free and the cell held: 15.5. The ions' part comes from the vibration at 345 cm⁻¹, whose kinetic energy is 79% O and 21% Co.", "Optical vibrations at Γ, without the longitudinal shift, in cm⁻¹: 345* (×3). Those marked * are infrared-active. With the field that a long polar wave brings, the highest frequency in any direction is 530 cm⁻¹."]}, "run_times": {"this_calculation": ["Our DFT code, PBEsol+U single point, 6 runs (4 atoms, spin-polarised): from 3 s (196 k-points, light settings) to 10 s (1,323 k-points) on 4 vCPUs (Intel Xeon), summing to 34 s.", "Our DFT code, PBEsol+U search for the lowest filling of the orbitals, 2 runs (4 atoms, 64 k-points, spin-polarised, light settings): 2 to 67 s each on 4 vCPUs (Intel Xeon).", "Our DFT code, PBEsol+U relaxation (4 atoms, 256 k-points, spin-polarised, 4 steps): 10 s on 4 vCPUs (Intel Xeon).", "Our DFT code, PBEsol+U single point with band energies, 3 runs (4 atoms, 1,323 k-points, spin-polarised): from 8 s (bands at 7 k-points) to 15 s (bands at 156 k-points) on 4 vCPUs (Intel Xeon), summing to 32 s.", "Our DFT code, PBEsol+U DFPT Γ-point phonons, permittivity and Born charges with their ground state (4 atoms, 392 k-points, 392-point k-mesh for the field's response in a reduced basis, spin-polarised): 4.7 min on 4 vCPUs (Intel Xeon).", "Together these used 28 vCPU-minutes."]}}